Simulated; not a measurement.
{"molecule": "SiCl3(OCH2CF3)", "what": "The cross section and rate for the ionisation of trichloro(2,2,2-trifluoroethoxy)silane by electrons, with its polarisability, in the gas", "formula": "C2H2Cl3F3OSi", "ligands": {"OCH2CF3": "2,2,2-trifluoroethoxo"}, "about": "Each species is calculated as one molecule in vacuum, in its lowest form found. Molecules are chosen to fill series, and some have never been made.", "series": ["The ions of MCl3(OCH2CF3), in the gas", "The ions of Si(OCH2CF3)X3, in the gas", "The ions of SiCl3X, in the gas"], "method": {"structure": "The lowest form found of the neutral, a singlet, from starts that the learned potential OrbMol-v2 proposed. It was relaxed in ωB97X-D3(BJ), in PySCF.", "cross_section": "The binary-encounter-Bethe (BEB) model of Kim and Rudd (Phys. Rev. A 50, 3954), a formula with no fitted constant, on the binding and kinetic energies of Hartree–Fock orbitals from PySCF 2.15.1. Those are in def2-TZVP. The level with the largest share (51%) of the orbital that ωB97X-D3(BJ)'s ion lacks is moved to ωB97M-V's vertical ionisation energy, as is any that lies above that, and the others keep Hartree–Fock's energies, which are often too deep. The rates depend strongly on those levels, so they're rougher than the peak. It's the total over all the ions that a collision gives, but leaves out excitation followed by autoionisation. Orbitals of like energies are listed together. Atoms beyond Ne have that basis uncontracted, and SBKJC core potentials, after Huo and Kim (Chem. Phys. Lett. 319, 576). Ionisation from those cores is left out.", "on_G₀W₀'s_levels": "The same sum, on ωB97X-D3(BJ)'s orbitals in that basis, with their binding energies from PySCF's G₀W₀ (density-fitted, by analytic continuation), and with no level moved. Each estimates a band of the photoelectron spectrum, without spin–orbit coupling, though beyond about 20 eV a real band often breaks up into satellites. Levels that DFT puts deeper than 40 eV only keep DFT's energies, and are marked so. A level's make-up is Löwdin's, in the free atoms' orbitals.", "dipole_and_polarisability": "ωB97M-V without its VV10 term, in PySCF, with all electrons in x2c-TZVPPall and diffuse functions. The polarisability is the electronic part alone, from the dipole in small static fields."}, "checks_against_measurements": ["On 13 measured peak cross sections of main-group molecules (etchants, CO2 and halides of Si, Ga, Ge and Sn), BEB on Hartree–Fock's levels is off by a mean of 1.54 Å² (20.6%), and it misses the limits that were set beforehand (20% in values, 50% in their differences, and 85% of those with the right sign). Its mean signed error is -9.8%, and its largest is 3.71 Å². Its differences between related molecules are 38% off, and 10 of the 11 that are clearly not zero have the right sign. On those 13, BEB on G₀W₀'s levels is off by 22.7%, and misses the limits too. On 7 more (alcohols, oxides of nitrogen and C2H2), which are too few to judge, the two are off by 12.5% and 20.6%, or 16.1% and 19.5% with a rough value for SiMe4.", "The rates, and the cross sections away from the peak, aren't checked.", "On 240 measured photoelectron bands up to 20 eV, of 50 small closed-shell molecules with no metal (matched in order), G₀W₀ is off by a mean of 0.24 eV (1.6%) and at most 1.0 eV, which passes the limit of 3% that was set beforehand. On 58 measured first bands of closed shells, many with heavy atoms, G₀W₀ is off by a mean of 0.15 eV (1.3%) and at most 0.5 eV, which passes the limit of 3% that was set beforehand. Radicals' aren't checked.", "On 16 measured polarisabilities (of hydrides, halides, three metallocenes and OsO4), ωB97M-V is off by a mean of 0.31 Å³ (3.6%), which passes the limit of 6% that was set beforehand, as do its trends. It had no case like this one, so this counts as unchecked."], "vertical_ionisation_energy_eV": {"ωB97M-V": 11.83, "PBE0-D3(BJ)": 11.39, "r²SCAN-D4": 11.03, "B2GP-PLYP-D3(BJ)": 12.02}, "Hartree–Fock_orbitals_[binding_eV,kinetic_eV,electrons]": [[12.9, 25.2, 2], [13.2, 28.4, 2, "moved to the ionisation energy"], [13.3, 25.4, 2], [14.0, 30.0, 4], [14.2, 26.7, 2], [14.2, 38.5, 2], [14.8, 48.8, 2], [15.8, 33.2, 2], [16.2, 24.5, 2], [17.5, 57.3, 2], [17.9, 94.5, 2], [18.0, 48.8, 2], [18.1, 82.4, 2], [18.4, 73.2, 2], [18.9, 61.5, 2], [19.5, 81.1, 2], [19.8, 71.0, 2], [20.8, 44.5, 2], [21.9, 60.0, 2], [22.7, 72.1, 4], [25.4, 70.3, 2], [29.0, 55.1, 2], [30.5, 14.9, 4], [31.6, 13.7, 2], [38.7, 68.3, 2], [44.7, 105.1, 4], [47.3, 91.1, 2], [311.0, 436.2, 4], [560.9, 794.3, 2], [716.9, 1013.3, 6]], "BEB_cross_section_Å²": {"12 eV": 0.0154, "15 eV": 0.822, "20 eV": 3.89, "30 eV": 9.63, "50 eV": 15.4, "70 eV": 17.3, "100 eV": 17.6, "200 eV": 14.8, "500 eV": 9.14, "1000 eV": 5.65}, "its_peak": {"eV": 90, "Å²": 17.7}, "BEB_rate_coefficient_for_Maxwellian_electrons_m³_per_s": {"kT = 2 eV": {"value": 1.2e-16, "with_the_methods'_highest_and_lowest_ionisation_energies": [1.2e-16, 1.5e-16]}, "kT = 3 eV": {"value": 1.5e-15, "with_the_methods'_highest_and_lowest_ionisation_energies": [1.5e-15, 1.7e-15]}, "kT = 5 eV": {"value": 1.4e-14, "with_the_methods'_highest_and_lowest_ionisation_energies": [1.4e-14, 1.5e-14]}, "kT = 10 eV": {"value": 9.3e-14, "with_the_methods'_highest_and_lowest_ionisation_energies": [9.2e-14, 9.5e-14]}}, "on_G₀W₀'s_levels": {"G₀W₀_levels_[binding_eV,kinetic_eV,electrons,make-up]": [[12.2, 29.4, 2, "89% Cl 3p"], [12.3, 37.2, 2, "67% Cl 3p, 27% O 2p"], [12.5, 28.9, 2, "89% Cl 3p"], [12.9, 37.0, 2, "57% Cl 3p, 27% O 2p"], [13.0, 47.9, 2, "42% Cl 3p, 28% O 2p"], [13.3, 25.4, 4, "91% Cl 3p"], [13.6, 34.9, 2, "64% Cl 3p"], [14.7, 49.1, 2, "43% Cl 3p, 24% F 2p"], [15.4, 55.0, 2, "44% F 2p, 35% Cl 3p"], [15.5, 96.4, 2, "100% F 2p"], [15.7, 58.4, 2, "50% F 2p, 34% Cl 3p"], [15.8, 44.6, 2, "38% Cl 3p, 22% F 2p"], [16.0, 90.0, 2, "94% F 2p"], [17.0, 35.5, 2, "41% Cl 3p"], [17.0, 82.4, 4, "92% F 2p"], [17.5, 43.4, 2, "36% C 2p, 22% O 2p"], [19.0, 46.2, 2, "22% F 2p"], [19.6, 54.7, 2, "36% F 2p, 31% C 2p"], [20.6, 69.7, 4, "61% F 2p"], [22.9, 74.6, 2, "49% F 2p"], [25.6, 55.4, 2, "34% C 2s"], [25.9, 15.1, 4, "84% Cl 3s"], [26.9, 14.0, 2, "73% Cl 3s"], [33.0, 68.1, 2, "63% O 2s"], [38.5, 105.4, 4, "82% F 2s"], [41.3, 89.3, 2, "68% F 2s, 21% C 2s"], [284.6, 435.7, 4, "100% C 1s", "DFT's"], [524.3, 793.8, 2, "100% O 1s", "DFT's"], [675.0, 1012.8, 6, "100% F 1s", "DFT's"]], "BEB_cross_section_Å²": {"15 eV": 1.25, "20 eV": 5.07, "30 eV": 11.6, "50 eV": 18.0, "70 eV": 19.9, "100 eV": 20.0, "200 eV": 16.7, "500 eV": 10.2, "1000 eV": 6.3}, "its_peak": {"eV": 86, "Å²": 20.2}, "BEB_rate_coefficient_for_Maxwellian_electrons_m³_per_s": {"kT = 2 eV": 1.7e-16, "kT = 3 eV": 2e-15, "kT = 5 eV": 1.8e-14, "kT = 10 eV": 1.1e-13}, "agreement": "Its first level, at 12.20 eV, is 3% above ωB97M-V's vertical ionisation energy without its spin–orbit shift. Its peak is 14% above that on Hartree–Fock's levels, and its rate at kT = 3 eV is 34% above theirs."}, "in_ωB97M-V": {"dipole_moment_D": 1.67, "mean_polarisability_Å³": 13.9}, "atoms_in_ωB97X-D3(BJ)_Å": "Si 0.000 0.000 0.000; Cl -1.785 -0.829 0.478; Cl 1.485 -0.878 1.028; Cl 0.284 -0.224 -1.993; F 0.696 4.260 0.131; C -0.548 3.882 0.454; F -1.401 4.801 -0.033; F -0.647 3.893 1.789; C -0.897 2.524 -0.130; O 0.002 1.571 0.387; H -0.820 2.597 -1.219; H -1.928 2.292 0.150", "run_times": ["ωB97X-D3(BJ) relaxations of a neutral species, with its vibrations, and its single points in four functionals and with spin–orbit coupling, and its ions at that structure, its Hartree–Fock orbitals and its dipole in small fields, in PySCF (12 atoms): 1,525 s on 8 vCPUs (Intel Xeon).", "ωB97X-D3(BJ) single points of a neutral and its cation, with the neutral's Hartree–Fock orbitals and G0W0 levels, in PySCF (12 atoms): 232 s on 8 vCPUs (AMD EPYC)."]}